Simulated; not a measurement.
{"formula": "CaAg(CO3)2", "space_group": "C2/c", "property": "effective masses", "method": {"name": "r²SCAN without spin–orbit coupling or phonons, as the bare bands' conductivity masses, averaged over each edge's carriers at 300 K", "program": "The DFT code and BoltzTraP2 26.3.1", "known_error": "We have no test on magnets or on bands as narrow as its electrons', whose masses depend strongly on the functional, and whose real carriers often hop as small polarons."}, "notes": ["A carrier's mass is the harmonic mean over directions.", "The distance to the next band is the least at one k-point, among the states within 0.1 eV of the edge.", "The moments are held in their order, which a real crystal may have lost at 300 K. Another order, even of nearly the same energy, can halve or double a heavy mass.", "The remaining notes are on the crystal's structure and ground state.", "r²SCAN can choose the wrong magnetic order, or give one to a crystal that really has none."], "caution": "Some of these results are doubtful; see the notes after them.", "structure": {"cell": {"a": 7.992, "b": 10.203, "c": 6.332, "beta": 107.69}, "sites": [["Ag", "4e", 0, 0.1122, 0.25], ["Ca", "4e", 0, 0.5944, 0.25], ["C", "8f", 0.2464, 0.1504, 0.7335], ["O", "8f", 0.1263, 0.4089, 0.1277], ["O", "8f", 0.1287, 0.0783, 0.5974], ["O", "8f", 0.2335, 0.2751, 0.7286]], "relaxed_in": "r²SCAN", "starting_structure": "a calculated one from the Alexandria database"}, "values": {"electron_mass_mₑ": 11, "electron_masses_by_direction_mₑ": {"at 13° from the normal to the ab plane": 5.5, "at 13° from a": 17, "along b": 46}, "electron_density_of_states_mass_mₑ": 9.2, "effective_density_of_conduction_states_at_300_K_per_cm3": 7e+20, "distance_to_the_next_conduction_band_of_its_spin_eV": 0.0, "hole_mass_mₑ": 2.3, "hole_masses_by_direction_mₑ": {"at 4° from the normal to the ab plane": 1.3, "at 4° from a": 3.2, "along b": 4.6}, "hole_density_of_states_mass_mₑ": 2.2, "effective_density_of_valence_states_at_300_K_per_cm3": 8.4e+19, "distance_to_the_next_valence_band_of_its_spin_eV": 0.1}, "ground_state": {"method": "r²SCAN", "program": "dft", "energy_above_hull_meV_per_atom": 35, "magnetic_order": "antiferromagnetic"}, "notes_on_the_results": {"notes": ["The gap of these bands, 0.31 eV, is well under HSE06's, 1.50, so their edges may be other states than the real ones, or have other shapes.", "The magnetic cell is twice as large as the crystal's primitive cell. That folds the bands, so the next band can be the same one, brought from another wavevector.", "The remaining notes are on the crystal's structure and ground state.", "Without a U, the gap in r²SCAN of a compound with moments on an open d shell can be several times too narrow."]}, "run_times": {"this_property": ["r²SCAN single point with band energies, 5 runs (40 atoms, 90 k-points, spin-polarised): from 44 s (bands at 42 k-points) to 2.7 min (bands at 320 k-points) on 16 vCPUs (AMD EPYC), summing to 8.2 min.", "BoltzTraP2, band interpolation and Boltzmann transport (40 atoms, 10 bands, 445 irreducible k-points): 6 s on 4 vCPUs (Intel Xeon).", "Together these used 2.2 vCPU-hours."]}}